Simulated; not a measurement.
{"formula": "CrNi3P4", "space_group": "Pm", "property": "plasma frequency and Fermi velocity", "method": {"name": "r²SCAN", "program": "The DFT code and BoltzTraP2 26.3.1", "known_error": "In our tests on 28 metals, its plasma frequencies missed the measured ones by 13% in the median and were mostly too high, most of all in the magnets Fe and FeSn, at 1.7 and 2.6 times the measured."}, "notes": ["BoltzTraP2 interpolated the bands from 792 irreducible k-points. The sums over the Fermi surface are at 300 K, without spin–orbit coupling. The plasma frequency is Drude's, unscreened. All electrons are taken to have one mean free path λ, which isn't calculated. Correlations that make electrons heavier are left out.", "These are the figures of the magnetic order that is given, and can change much with that order.", "The remaining notes are on the crystal's structure and ground state.", "r²SCAN puts the magnetic metals Cr, Fe and Co too low in energy beside many of their compounds, so one that has been made can seem unstable, most of all where that element is among its competing phases.", "r²SCAN can give a metal moments that are too large, or that the real one lacks, and can choose the wrong order."], "structure": {"cell": {"a": 5.123, "b": 3.287, "c": 5.783, "beta": 90.04}, "sites": [["Cr", "1a", 0, 0, 0], ["Ni", "1a", 0.496, 0, 0.9003], ["Ni", "1b", 0.0066, 0.5, 0.3991], ["Ni", "1b", 0.5082, 0.5, 0.483], ["P", "1a", 0.3058, 0, 0.2739], ["P", "1a", 0.8087, 0, 0.6203], ["P", "1b", 0.2054, 0.5, 0.7699], ["P", "1b", 0.6977, 0.5, 0.1178]], "relaxed_in": "r²SCAN", "starting_structure": "a calculated one, made by putting other elements into a structure from the Materials Project or the Crystallography Open Database and relaxing it with the learned potential PET-OMat"}, "values": {"plasma_frequency_eV": 2.69, "rms_fermi_velocity_1e5_m_per_s": 3.13, "resistivity_times_mean_free_path_1e-16_ohm_m2": 23.2, "lowest_plasma_frequency_eV": 2.08, "highest_plasma_frequency_eV": 3.21, "resistivity_times_mean_free_path_along_best_axis_1e-16_ohm_m2": 17.3, "resistivity_times_mean_free_path_along_worst_axis_1e-16_ohm_m2": 36.4}, "ground_state": {"method": "r²SCAN", "program": "dft", "energy_above_hull_meV_per_atom": 68, "magnetic_order": "antiferromagnetic"}, "notes_on_the_results": {"notes": ["The plasma frequency is 3.21 eV along b, 2.67 at 6° from [101] and 2.08 at 13° from [10−1], with a root mean square of 2.69. On their own k-mesh, these sums have 0.34 states per eV and atom at the Fermi level.", "The resistivity times λ is 17.3 × 10⁻¹⁶ Ω m² along b, 22.7 at 11° from [101] and 36.4 at 18° from [10−1], with a harmonic mean of 23.2."]}, "run_times": {"this_property": ["r²SCAN single point with band energies, 6 runs (16 atoms, 448 k-points, spin-polarised): from 58 s (bands at 111 k-points) to 1.7 min (bands at 320 k-points) on 16 vCPUs (AMD EPYC), summing to 8.9 min.", "BoltzTraP2, band interpolation and Boltzmann transport, 3 runs (16 atoms, 14 bands): from 4 s (111 irreducible k-points) to 7 s (792 irreducible k-points) on 4 vCPUs (AMD EPYC), summing to 15 s.", "Together these used 2.4 vCPU-hours."]}}